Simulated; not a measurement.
{"reaction": "SbCl2(OMe) → SbCl2 + OMe", "what": "Loss of OMe from dichloro(methoxo)antimony as a radical, in the gas", "ligands": {"OMe": "methoxo"}, "about": "Each species is calculated as one uncharged molecule in vacuum, in its lowest form found, whatever its form in a real solid, liquid or vapour. Molecules are chosen to fill series, and some have never been made.", "series": ["Loss of OMe from MCl2(OMe) as a radical, in the gas", "Loss of X from SbCl2X as a radical, in the gas", "Loss of OMe from Sb(OMe)Z2 as a radical, in the gas"], "method": {"program": "The DFT code, in Gaussian basis sets, with all electrons and scalar relativity (X2C).", "structures": "Shapes, conformers and spins were searched with the learned potential OrbMol-v2. The lowest few of each spin were then relaxed in PBE0-D3(BJ), which also gave the harmonic vibrations. That used x2c-TZVPPall on C and H, and the energies' basis on other atoms.", "energies": "Single points on those structures, each with a search for lower electronic states, in x2c-TZVPPall (quadruple zeta from K on) with added diffuse functions, and with no counterpoise correction. Open shells are unrestricted, and so is a singlet where that lowers it. Each species has the spin that is lowest in ωB97M-V, which is the main method. ωB97M(2) is a double hybrid.", "CCSD(T)": "On restricted Hartree–Fock orbitals, in x2c-TZVPPall, plus MP2's change on going to x2c-QZVPPall with added diffuse functions. Hf to Hg instead have cc-pwCVTZ-PP and cc-pwCVQZ-PP, with core potentials. The valence is correlated, with any shells just under it, and the rest is frozen. It isn't extrapolated to a complete basis.", "thermal_terms": "An ideal gas at 1 bar, of rigid rotors with PBE0-D3(BJ)'s unscaled harmonic vibrations. The entropy of modes under about 100 cm⁻¹ is damped by Grimme's formula. Only one conformer counts, so entropies and free energies of floppy molecules are rough. All the methods share these terms, and the spin–orbit shift.", "charges_and_bond_orders": "Intrinsic charges and spin populations come from the DFT code's own form of intrinsic atomic orbitals, and bond orders are Wiberg–Mayer indices in similar orbitals.", "spin_orbit_coupling": "Its shift is that of self-consistent two-component PBE0, in a triple-zeta basis with spin–orbit core potentials on heavy atoms. A light degenerate radical has its first-order lowering instead, and a free F, Cl or Br atom has its hydride's shift plus that lowering (an atom's from the DFT code's built-in PBE atom)."}, "check_against_measurements": "This reaction counts as unchecked, as the check had too few cases like it. On 36 measured main-group bond enthalpies (nearly all to H, halogens or alkyls, and none of them to Ga or In), ωB97M-V is off by a mean of 10 kJ/mol (3.1%), and passes the marks that were set beforehand.", "check_of_the_search": "Of 139 random reactions that were searched again, with 2.5 times the effort and other random starts, 0 of 263 species and 2 of 32 saddles came out over 4 kJ/mol lower. The largest fall in a barrier was 41 kJ/mol (13%). The reaction enthalpies moved by a mean of 0.1 kJ/mol (0.04%). That leaves out 1 whose repeat hadn't ended.", "products_less_reactants": {"enthalpy_at_298_K_kJ_per_mol": {"ωB97M-V": 298.0, "PBE0-D3(BJ)": 286.1, "r²SCAN-D4": 285.6, "ωB97M(2)": 311.5, "CCSD(T)": 309.1}, "agreement": "The 5 values agree on its sign. They span 26 kJ/mol, or 9% of ωB97M-V's.", "its_parts_kJ_per_mol": {"ωB97M-V electronic energy": 313.9, "spin–orbit shift": -2.6, "PBE0-D3(BJ) zero-point energy": -15.3, "heating to 298 K": 1.9}, "PBE0-D3(BJ)_entropy_at_298_K_J_per_mol_K": 167, "ωB97M-V_Gibbs_energy_at_1_bar_kJ_per_mol": {"298 K": 248, "500 K": 213, "700 K": 179}, "D3(BJ)_dispersion's_part_of_PBE0's_value_kJ_per_mol": 10.1}, "the_broken_bond_in_PBE0-D3(BJ)": {"ligand": "OMe", "distances_Å": {"Sb–O": 1.925}, "bond_order": 0.81, "relaxed_force_constant_N_per_m": 343, "ligand's_intrinsic_charge_e": -0.44, "ligand's_Bader_charge_e": -0.59, "electronic_energy_to_part_the_unrelaxed_fragments_kJ_per_mol": 309, "their_relaxation_afterwards_kJ_per_mol": {"the rest": -1, "the ligand": -6}}, "ceilings_on_the_rate": {"method": "A rough ceiling, as no path was searched: the equilibrium constant, times the rate at which the two products would rejoin if every collision of hard spheres 5 Å across did so, and at most kT/h. A barrier to rejoining, a change of spin or the need to line up makes the real rate lower, perhaps by powers of ten. It's the forward rate alone, in the high-pressure limit, so a small molecule at a reactor's pressure can be far slower, and a surface far faster. The rates aren't checked against measurements, and an error of 10 kJ/mol changes one 8-fold at 300 °C. The methods share their entropies, whose error can be tenfold too, and isn't in the spread.", "200 °C": {"log10_of_the_rate_per_s": {"ωB97M-V": -14.2, "PBE0-D3(BJ)": -12.9, "r²SCAN-D4": -12.8, "ωB97M(2)": -15.7, "CCSD(T)": -15.4}, "spread_across_methods_in_powers_of_ten": 2.9, "in_ωB97M-V": {"set_by": "the products' parting", "ΔH_kJ_per_mol": 297, "log10_of_the_prefactor_of_exp(−ΔH/RT)_per_s": 18.6}}, "300 °C": {"log10_of_the_rate_per_s": {"ωB97M-V": -8.4, "PBE0-D3(BJ)": -7.4, "r²SCAN-D4": -7.3, "ωB97M(2)": -9.7, "CCSD(T)": -9.5}, "spread_across_methods_in_powers_of_ten": 2.4, "in_ωB97M-V": {"set_by": "the products' parting", "ΔH_kJ_per_mol": 296, "log10_of_the_prefactor_of_exp(−ΔH/RT)_per_s": 18.5}}, "400 °C": {"log10_of_the_rate_per_s": {"ωB97M-V": -4.4, "PBE0-D3(BJ)": -3.5, "r²SCAN-D4": -3.5, "ωB97M(2)": -5.5, "CCSD(T)": -5.3}, "spread_across_methods_in_powers_of_ten": 2.0, "in_ωB97M-V": {"set_by": "the products' parting", "ΔH_kJ_per_mol": 295, "log10_of_the_prefactor_of_exp(−ΔH/RT)_per_s": 18.4}}}, "species": [{"species": "SbCl2(OMe)", "name": "dichloro(methoxo)antimony", "formula": "CH3Cl2OSb", "spin": "singlet", "starts_relaxed": {"by the learned potential": 24, "by DFT, until clearly higher": 3}, "in_PBE0-D3(BJ)": {"bonds_to_the_centre": [{"ligand": "Cl", "count": 2, "distances_Å": {"Sb–Cl": 2.351}, "bond_order": 0.83, "relaxed_force_constant_N_per_m": 204, "ligand's_intrinsic_charge_e": -0.39}, {"ligand": "OMe", "count": 1, "distances_Å": {"Sb–O": 1.925}, "bond_order": 0.81, "relaxed_force_constant_N_per_m": 343, "ligand's_intrinsic_charge_e": -0.44}], "angles_degrees": {"Cl–Sb–Cl": [96], "Cl–Sb–O": [98]}, "centre's_charge_e": {"intrinsic": 1.22, "Bader": 1.72}, "dipole_moment_D": 1.58, "highest_filled_level_eV": -8.49, "orbital_gap_eV": 6.87, "zero_point_energy_kJ_per_mol": 115.9, "entropy_at_298_K_J_per_mol_K": 376, "strongest_harmonic_infrared_bands_[cm⁻¹,km/mol]": [[347, 82], [366, 45], [572, 62], [1087, 181], [3034, 43]], "atoms_Å": "Sb 0.000 0.000 0.000; Cl 0.292 1.558 -1.737; Cl 2.105 -1.020 -0.234; C -0.689 -1.797 -2.253; O -1.037 -1.297 -0.974; H 0.280 -2.301 -2.231; H -1.458 -2.516 -2.538; H -0.657 -0.996 -2.996"}}, {"species": "SbCl2", "name": "antimony dichloride", "formula": "Cl2Sb", "spin": "doublet", "⟨S²⟩_in_ωB97M-V": 0.754, "starts_relaxed": {"by the learned potential": 8, "by DFT, until clearly higher": 3}, "in_PBE0-D3(BJ)": {"bonds_to_the_centre": [{"ligand": "Cl", "count": 2, "distances_Å": {"Sb–Cl": 2.336}, "bond_order": 0.94, "relaxed_force_constant_N_per_m": 220, "ligand's_intrinsic_charge_e": -0.35}], "angles_degrees": {"Cl–Sb–Cl": [98]}, "centre's_charge_e": {"intrinsic": 0.7, "Bader": 1.08}, "centre's_intrinsic_spin_population": 0.9, "dipole_moment_D": 2.43, "highest_filled_level_eV": -6.36, "orbital_gap_eV": 3.0, "zero_point_energy_kJ_per_mol": 5.2, "entropy_at_298_K_J_per_mol_K": 310, "strongest_harmonic_infrared_bands_[cm⁻¹,km/mol]": [[126, 2], [361, 79], [379, 32]], "atoms_Å": "Sb 0.000 0.000 0.000; Cl 1.176 -1.853 0.801; Cl -2.117 -0.566 0.812"}}, {"species": "OMe", "name": "methoxyl radical", "formula": "CH3O", "smiles": "C[O]", "spin": "doublet", "⟨S²⟩_in_ωB97M-V": 0.754}], "run_times": ["search over shapes, conformers and spins, with the learned potential OrbMol-v2, 3 runs (3 to 8 atoms): 16 to 28 s each on 4 vCPUs (AMD EPYC).", "PBE0-D3(BJ) relaxations and vibrations, in the DFT code, 3 runs (3 to 8 atoms): 26 to 334 s each on 4 vCPUs (AMD EPYC).", "single points in four functionals, with PBE0's charges and bond orders, in the DFT code, 3 runs (3 to 8 atoms): 17 to 83 s each on 4 vCPUs (AMD EPYC).", "PBE0 single points without and with spin–orbit coupling, in the DFT code, 3 runs (3 to 8 atoms): 7 to 18 s each on 4 vCPUs (AMD EPYC).", "CCSD(T) in a triple-zeta basis, and MP2 in a quadruple-zeta one, in the DFT code (8 atoms): 35 s on 16 vCPUs (AMD EPYC).", "CCSD(T) in a triple-zeta basis, and MP2 in a quadruple-zeta one, in the DFT code (3 atoms): 17 s on 8 vCPUs (AMD EPYC).", "CCSD(T) in a triple-zeta basis, and MP2 in a quadruple-zeta one, in the DFT code (5 atoms): 16 s on 4 vCPUs (AMD EPYC).", "PBE0-D3(BJ) single points of the two unrelaxed fragments, in the DFT code (3 atoms): 11 s on 4 vCPUs (AMD EPYC)."]}